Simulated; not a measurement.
{"formula": "Ca3Cu4Ga2", "space_group": "C2/m", "property": "optical response and colour of a metal", "method": {"name": "r²SCAN", "program": "dft", "known_error": "In our tests on 21 metals, its reflectance near 633 nm missed the measured one by 4 percentage points in the median, but by 19 to 28 in copper, TiN and AuAl₂, and in an earlier test by 38 in VN."}, "notes": ["The spectrum is that of independent particles, without local fields or spin–orbit coupling. The free electrons' damping isn't calculated, but taken as 0.1 eV. The transitions between bands are smeared by 0.1 eV, and their lifetimes, which would smooth peaks and dips, are left out.", "A reflectance is a flat surface's at normal incidence, and the colour is that of its mirror reflection in daylight. They and ε are means over polarisations. The film is free-standing and has that mean ε, and the sunlight is AM1.5G. The sphere is far smaller than the wavelength, and a value for a range is a mean over photon energy.", "r²SCAN puts the filled d bands of Cu too high, so any transitions from them begin too low, in a true metal by some tenths of an eV.", "The lowest plasmon is taken as the first energy at which ε₁ rises through zero with an ε₂ under 2, or under 5 if that zero is sharp. The strongest peak of energy loss can lie far higher."], "structure": {"cell": {"a": 10.419, "b": 4.243, "c": 8.217, "beta": 101.67}, "sites": [["Ca", "2a", 0, 0, 0], ["Ca", "4i", 0.3768, 0, 0.6173], ["Cu", "4i", 0.0855, 0, 0.6375], ["Cu", "4i", 0.2545, 0, 0.9172], ["Ga", "4i", 0.3211, 0, 0.2224]], "relaxed_in": "r²SCAN", "starting_structure": "a calculated one from the Open Quantum Materials Database"}, "values": {"unscreened_plasma_energy_of_free_electrons_eV": 4.0, "least_unscreened_plasma_energy_over_polarisations_eV": 2.26, "polarisation_of_plasmon_and_onset": "in the direction in which the crystal conducts best", "lowest_plasmon_eV": 3.32, "interband_onset_eV": null, "width_of_clear_window_above_plasmon_eV": 0.0, "reflectance_percent": {"450 nm": 60, "550 nm": 60, "633 nm": 63, "650 nm": 64}, "permittivity_at_633_nm": {"ε1": -8.0, "ε2": 11}, "interband_ε2": {"0.5 eV": 81, "0.75 eV": 65, "1 eV": 40, "1.25 eV": 25, "1.5 eV": 16, "2 eV": 10, "3 eV": 4.4, "5 eV": 5.4}, "plasmonic_quality_−ε1/ε2_at_633_nm": 0.75, "colour_CIELAB": {"L*": 82, "a*": -1, "b*": 2, "C*": 2}, "sunlight_absorbed_by_an_opaque_piece_percent": 33, "daylight_through_a_10_nm_film_percent": 38, "width_of_hyperbolic_range_eV": 0.0, "absorption_of_a_small_sphere_in_water_um2_per_um3": {"400 to 700 nm": 32, "700 to 1350 nm": 4.8}, "mean_interband_ε2_from_800_to_2500_nm": 43}, "ground_state": {"method": "r²SCAN", "program": "dft", "energy_above_hull_meV_per_atom": 0, "magnetic_order": "none"}, "notes_on_the_results": {"notes": ["The free electrons' plasma energy is 4.00 eV (5.2 along b, 3.9 at 26° from c and 2.3 at 14° from a). The plasmon is given for light polarised in the direction in which the crystal conducts best. With the transitions between bands, the lowest plasmon lies at 3.32 eV, where that polarisation's ε₁ rises through zero and ε₂, with the free electrons' part, is 2.9. With such a loss a zero counts only if its width is under a fifth of its energy, and this one's width is 0.49 eV.", "Up to 8 eV, the mean ε₂ of the transitions between bands has a local peak of 6.5 at 4.1 eV. For light polarised in the direction in which the crystal conducts best, the ε₂ of the transitions between bands is already over 1 at 0.3 eV, the lowest energy that is looked at, so no onset is given. It is over 1 at the plasmon, so no clear window, in which it would stay under 1, opens there.", "At 633 nm, by axis, ε is −12 + 12i at 27° from c, −10 + 8.4i along b and −1.2 + 11i at 15° from a. Depending on the polarisation, the reflectance runs from 46 to 71%, a contrast of 25 points.", "Between 0.5 and 5 eV, a small sphere of it in water absorbs with its most prominent peak at 3.04 eV, where its cross-section for each volume is 69 μm² per μm³ and ε is −2.6 + 3.2i for the polarisation that absorbs most. By 5 eV that cross-section has risen further, to 84. The sphere's plasmon needs ε₁ near −3.5 and a small ε₂.", "From 3.20 eV to 4.82 eV, ε₁ is negative for one polarisation and positive for another, and that is the widest of several such stretches. But to count as hyperbolic it has to be larger in size than ε₂ in both, and no such range is 0.05 eV wide. Within that stretch it comes nearest at 3.52 eV, where ε is −2.5 + 3.9i at 37° from c and 2.7 + 4.4i along b."]}, "run_times": {"this_property": ["r²SCAN single point with independent-particle optics (9 atoms, 400 k-points, 200-point k-mesh for the optics, 134 bands, k·p interpolation between the k-points): 50 s on 16 vCPUs (AMD EPYC)."]}}